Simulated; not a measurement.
{"formula": "Ga2AsSe4", "space_group": "P4/nnc", "property": "electric field gradients and quadrupole couplings", "method": {"name": "r²SCAN+rVV10", "program": "dft", "known_error": "In our tests on 74 crystals, 83 quadrupole couplings of various elements lay typically 10% from the measured ones, and within 25% four times in five, though small ones can be far off."}, "notes": ["The gradients are for atoms at rest. Vzz is the tensor's principal value of largest size. A coupling is the size of eQVzz/h, for the isotope's tabulated quadrupole moment Q (Stone, IAEA, INDC(NDS)-0833, 2021). A site's number counts its element's sites in the structure's order.", "The remaining notes are on the crystal's structure and ground state.", "The gap in r²SCAN+rVV10 is typically 20 to 30% too narrow, by our tests."], "caution": "Some of these results are doubtful; see the notes after them.", "values": {"sites": {"Ga1": {"Vzz_1e21_V_per_m2": 1.33, "asymmetry": 0.9, "isotope": "69Ga", "quadrupole_coupling_size_MHz": 5.51, "highest_NQR_line_MHz": 3.1}, "Ga2": {"Vzz_1e21_V_per_m2": -1.51, "asymmetry": 0.0, "isotope": "69Ga", "quadrupole_coupling_size_MHz": 6.25, "highest_NQR_line_MHz": 3.13}, "As": {"Vzz_1e21_V_per_m2": -16.9, "asymmetry": 0.0, "Vzz_axis": "along c (towards a neighbouring As)", "isotope": "75As", "quadrupole_coupling_size_MHz": 127, "highest_NQR_line_MHz": 63.4}, "Se": {"Vzz_1e21_V_per_m2": -12.0, "asymmetry": 0.39}}}, "structure": {"origin_choice": 2, "cell": {"a": 7.45, "c": 12.554}, "sites": [["Ga", "4c", 0.25, 0.75, 0.75], ["Ga", "4d", 0.25, 0.75, 0], ["As", "4e", 0.25, 0.25, 0.1425], ["Se", "16k", 0.0743, 0.5757, 0.6264]], "relaxed_in": "r²SCAN+rVV10", "starting_structure": "a guess, made by putting other elements into another crystal's structure, and relaxing or resizing it with learned potentials"}, "ground_state": {"method": "r²SCAN+rVV10", "program": "dft", "energy_above_hull_meV_per_atom": 43, "magnetic_order": "none"}, "notes_on_the_results": {"notes": ["By Löwdin's projections, As's p orbital along the axis of Vzz holds 1.05 electrons, and the two across it 0.86 each on average. These counts move charge from anions to cations, so they compare only between sites with like neighbours, and to about 0.03 electron. In our tests an imbalance of under 0.2 electron followed the gradient poorly.", "Where the asymmetry is near 1, Vzz's sign and axis say little."]}, "run_times": {"this_property": ["r²SCAN+rVV10 single point with electric field gradients (28 atoms, 75 k-points): 17 s on 16 vCPUs (AMD EPYC).", "r²SCAN+rVV10 single point (28 atoms, 75 k-points): 23 s on 16 vCPUs (AMD EPYC).", "Together these used 11 vCPU-minutes."]}}